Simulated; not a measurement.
{"material": "amorphous Zn₀.₇Zr₀.₃O₁.₃ on Si", "family": "amorphous insulators on silicon, germanium and other cubic channels", "design": {"channel": "Si", "host": "Zn", "guest": "Zr", "share": 0.3, "nitrogen": 0}, "what": "one cell of amorphous Zn₀.₇Zr₀.₃O₁.₃", "formula": "Zn37Zr16O69", "method": "Quenched from the melt with the learned potential PET-MAD, which also gave the vibrations, and relaxed with its cell in r²SCAN (our DFT code). The gap with vibrations is from one snapshot, so its difference from the gap at rest is noisy. A gap is at Γ. It passes over one filled level for every 20 anions, and up to as many empty ones that are spread over fewer than ten atoms. The optical permittivity is from r²SCAN in VASP.", "check_against_measurements": {"summary": "This method failed its check, against internal photoemission from one group on 12 channels and photoemission from seven groups on silicon. Between channels, a change in the insulator's conduction edge over the channel's valence edge was 0.68 eV off (root mean square), where 0.5 was allowed and predicting no change gives 0.70. A change of insulator was 0.69 eV off for electrons, against 0.64, and 0.87 for holes, against 0.92. Without silica, both were about twice as far off as predicting no change. Against internal photoemission, the conduction edges of insulators other than silica lay 0.5 eV too low on silicon, on average, and 0.5 eV too high on germanium. Barriers for holes were 0.7 eV too high on average, and Al₂O₃'s and HfO₂'s on silicon 0.9 to 2.3 eV too high. Nine of the alloy channels weren't compared, SiGe among them. The channel's gap, which the barrier for electrons subtracts, is unchecked, as are the density, the permittivity and the bonds.", "properties": {}}, "caveats": ["By our own rule, a cell is partly crystallised if its cations' strongest Bragg peak is over half a perfect crystal's. Glassy ones have 0.15 to 0.4 of it, and some lie between.", "The hybrid's gaps of these glasses can miss those of real films by about 2 eV either way. Silica's is 9.9 eV against a measured 8.9 (Afanas'ev and Stesmans, 2000)."], "quench_ps": 15.0, "partly_crystallised": false, "density_g_cm3": 5.3, "optical_permittivity_zz": 4.113, "gap_ev": {"r2scan": 2.813, "hse06": 3.997, "dielectric_dependent_pbe0": 4.666, "dielectric_dependent_pbe0_with_vibrations": 4.382}, "cations": {"Zn": {"anions_around": 4.054, "median_bond_angstrom": 1.987}, "Zr": {"anions_around": 6.0, "median_bond_angstrom": 2.111}}, "largest_force_left_ev_angstrom": 0.039, "structure_from_learned_potential": {"lattice_angstrom": [[11.593, 0.0, 0.0], [0.0, 11.593, 0.0], [0.0, 0.0, 11.593]], "sites_fractional": [["Zn", 0.704, 0.6112, 0.4308], ["Zn", 0.4116, 0.5053, 0.4618], ["O", 0.7573, 0.6501, 0.5915], ["Zn", 0.4955, 0.1302, 0.3539], ["O", 0.0736, 0.7721, 0.724], ["O", 0.1701, 0.1598, 0.4386], ["O", 0.5911, 0.2659, 0.3654], ["Zn", 0.4711, 0.8709, 0.7595], ["Zr", 0.9763, 0.9247, 0.7844], ["O", 0.38, 0.0822, 0.0134], ["Zn", 0.0864, 0.1765, 0.7342], ["O", 0.4681, 0.5173, 0.2877], ["Zn", 0.2718, 0.1953, 0.1538], ["O", 0.1116, 0.3501, 0.5201], ["O", 0.8327, 0.6716, 0.3305], ["O", 0.5592, 0.9018, 0.9033], ["Zn", 0.4717, 0.149, 0.6649], ["Zr", 0.2833, 0.0163, 0.4315], ["O", 0.5691, 0.2636, 0.9824], ["Zn", 0.1083, 0.4449, 0.6664], ["O", 0.8008, 0.8809, 0.2597], ["O", 0.987, 0.8705, 0.941], ["O", 0.2155, 0.4882, 0.0682], ["O", 0.4034, 0.132, 0.504], ["Zr", 0.9336, 0.8143, 0.3705], ["Zr", 0.9196, 0.6607, 0.6651], ["O", 0.714, 0.4005, 0.1711], ["O", 0.7698, 0.1861, 0.2262], ["Zn", 0.1939, 0.7628, 0.2792], ["O", 0.7041, 0.4456, 0.4431], ["O", 0.3585, 0.0999, 0.2682], ["Zn", 0.6896, 0.0721, 0.4844], ["Zn", 0.259, 0.0128, 0.7034], ["Zr", 0.7809, 0.3135, 0.3478], ["O", 0.1297, 0.0225, 0.8178], ["Zn", 0.4723, 0.6918, 0.2514], ["O", 0.7542, 0.8412, 0.0317], ["O", 0.1562, 0.5372, 0.8209], ["Zn", 0.8133, 0.6144, 0.9144], ["Zn", 0.1464, 0.5762, 0.4532], ["O", 0.3269, 0.7878, 0.6876], ["O", 0.9234, 0.3908, 0.2771], ["O", 0.6372, 0.0532, 0.0693], ["Zn", 0.0082, 0.0969, 0.4995], ["O", 0.1759, 0.2259, 0.0016], ["Zn", 0.013, 0.2205, 0.0731], ["O", 0.2441, 0.1845, 0.6786], ["Zn", 0.8584, 0.9718, 0.0065], ["O", 0.5795, 0.4599, 0.7964], ["O", 0.9199, 0.2277, 0.4238], ["O", 0.4082, 0.8897, 0.4583], ["O", 0.2173, 0.9268, 0.2992], ["Zr", 0.2786, 0.2798, 0.5401], ["Zn", 0.3479, 0.9659, 0.1585], ["O", 0.1413, 0.4741, 0.3168], ["Zn", 0.7101, 0.8339, 0.8636], ["O", 0.3845, 0.6094, 0.8317], ["O", 0.0415, 0.5745, 0.5827], ["O", 0.467, 0.3164, 0.6251], ["Zn", 0.5953, 0.5102, 0.1626], ["Zn", 0.3183, 0.6237, 0.0298], ["Zn", 0.7324, 0.8242, 0.6172], ["O", 0.8027, 0.2786, 0.8046], ["Zn", 0.1083, 0.8127, 0.558], ["O", 0.9587, 0.089, 0.661], ["Zn", 0.1063, 0.8279, 0.0437], ["Zn", 0.5384, 0.5909, 0.9155], ["O", 0.4749, 0.8608, 0.1914], ["O", 0.6067, 0.151, 0.7787], ["Zr", 0.0671, 0.0097, 0.2184], ["O", 0.6212, 0.0188, 0.3511], ["O", 0.9785, 0.3707, 0.0088], ["O", 0.9878, 0.9863, 0.3748], ["O", 0.6247, 0.6756, 0.1648], ["O", 0.9211, 0.811, 0.5437], ["O", 0.3071, 0.6405, 0.4594], ["O", 0.7289, 0.9861, 0.6158], ["O", 0.6675, 0.6672, 0.8574], ["O", 0.5677, 0.7835, 0.6567], ["O", 0.3346, 0.3674, 0.8738], ["Zr", 0.4293, 0.7377, 0.5445], ["Zn", 0.6047, 0.34, 0.5304], ["O", 0.2782, 0.4434, 0.6247], ["Zr", 0.2253, 0.6929, 0.801], ["Zn", 0.7387, 0.0271, 0.2202], ["Zr", 0.2878, 0.4844, 0.2319], ["O", 0.1066, 0.1961, 0.223], ["O", 0.1889, 0.9749, 0.0862], ["Zr", 0.7813, 0.1309, 0.7107], ["Zr", 0.4084, 0.4547, 0.7361], ["O", 0.8308, 0.0183, 0.843], ["O", 0.4669, 0.5285, 0.0472], ["O", 0.1839, 0.9568, 0.5645], ["O", 0.8408, 0.7991, 0.7623], ["O", 0.3679, 0.3333, 0.1596], ["O", 0.0935, 0.7358, 0.4087], ["O", 0.4123, 0.0278, 0.7681], ["O", 0.8616, 0.6034, 0.0671], ["Zr", 0.5287, 0.0806, 0.9298], ["Zn", 0.6737, 0.2425, 0.1078], ["Zn", 0.6293, 0.609, 0.6945], ["O", 0.3041, 0.665, 0.2034], ["O", 0.3369, 0.3701, 0.3897], ["Zr", 0.166, 0.3905, 0.931], ["O", 0.9497, 0.0684, 0.1008], ["Zn", 0.4754, 0.3425, 0.2882], ["O", 0.0296, 0.8255, 0.1993], ["Zn", 0.2217, 0.0693, 0.9485], ["Zn", 0.435, 0.3624, 0.0075], ["Zn", 0.6451, 0.3163, 0.8356], ["Zn", 0.5453, 0.8752, 0.3538], ["O", 0.72, 0.2153, 0.5589], ["O", 0.2278, 0.7478, 0.9618], ["O", 0.8924, 0.5431, 0.7916], ["O", 0.5612, 0.7157, 0.408], ["O", 0.0654, 0.3308, 0.7868], ["Zn", 0.8823, 0.4489, 0.1273], ["Zr", 0.7849, 0.7254, 0.1669], ["O", 0.4884, 0.5648, 0.5998], ["Zn", 0.5912, 0.8827, 0.076], ["Zn", 0.9157, 0.3861, 0.8471], ["Zr", 0.0608, 0.3095, 0.3601]]}, "structure_after_r2scan": {"lattice_angstrom": [[11.338, 0.098, 0.006], [0.098, 11.744, 0.157], [0.006, 0.157, 11.727]], "sites_fractional": [["Zn", 0.7107, 0.6056, 0.4338], ["Zn", 0.4229, 0.5047, 0.4534], ["O", 0.7585, 0.6344, 0.5938], ["Zn", 0.501, 0.1315, 0.3506], ["O", 0.0662, 0.7769, 0.7199], ["O", 0.1754, 0.1655, 0.4374], ["O", 0.5947, 0.2641, 0.3639], ["Zn", 0.5287, 0.9117, 0.7318], ["Zr", 0.9777, 0.9235, 0.7871], ["O", 0.3794, 0.0833, 0.0162], ["Zn", 0.0828, 0.178, 0.7341], ["O", 0.4701, 0.5165, 0.281], ["Zn", 0.2744, 0.1982, 0.1528], ["O", 0.108, 0.3495, 0.5194], ["O", 0.8388, 0.6702, 0.3323], ["O", 0.5694, 0.9132, 0.903], ["Zn", 0.4673, 0.1554, 0.6702], ["Zr", 0.2884, 0.0201, 0.4313], ["O", 0.5683, 0.2656, 0.9884], ["Zn", 0.1032, 0.4409, 0.6637], ["O", 0.7982, 0.8777, 0.2585], ["O", 0.9895, 0.8674, 0.9414], ["O", 0.2106, 0.4879, 0.0691], ["O", 0.4089, 0.1329, 0.5034], ["Zr", 0.9301, 0.8161, 0.3764], ["Zr", 0.9173, 0.6624, 0.6667], ["O", 0.7137, 0.4008, 0.1666], ["O", 0.7735, 0.1847, 0.2261], ["Zn", 0.1941, 0.7665, 0.2858], ["O", 0.7065, 0.4398, 0.4392], ["O", 0.362, 0.0997, 0.2683], ["Zn", 0.6685, 0.0651, 0.5046], ["Zn", 0.2571, 0.0177, 0.7001], ["Zr", 0.7829, 0.3105, 0.3435], ["O", 0.1297, 0.0261, 0.8185], ["Zn", 0.4728, 0.692, 0.2514], ["O", 0.7592, 0.8388, 0.0344], ["O", 0.1495, 0.536, 0.8224], ["Zn", 0.816, 0.6137, 0.9196], ["Zn", 0.1476, 0.5772, 0.455], ["O", 0.2914, 0.7592, 0.6493], ["O", 0.9259, 0.3865, 0.2721], ["O", 0.6405, 0.0513, 0.0763], ["Zn", 0.0119, 0.0888, 0.5], ["O", 0.1769, 0.2271, 0.0027], ["Zn", 0.0113, 0.2194, 0.0744], ["O", 0.2456, 0.1886, 0.6784], ["Zn", 0.8583, 0.9711, 0.0085], ["O", 0.5798, 0.4616, 0.7952], ["O", 0.9212, 0.2258, 0.4244], ["O", 0.4101, 0.8887, 0.4624], ["O", 0.2208, 0.9298, 0.3028], ["Zr", 0.2803, 0.2821, 0.5379], ["Zn", 0.3493, 0.9674, 0.1615], ["O", 0.138, 0.4769, 0.3205], ["Zn", 0.7143, 0.8278, 0.8707], ["O", 0.3839, 0.6103, 0.8123], ["O", 0.0437, 0.5781, 0.5858], ["O", 0.4671, 0.3174, 0.6229], ["Zn", 0.5951, 0.5141, 0.155], ["Zn", 0.311, 0.6268, 0.0344], ["Zn", 0.7312, 0.8261, 0.6151], ["O", 0.802, 0.2762, 0.8051], ["Zn", 0.1473, 0.8073, 0.5639], ["O", 0.9531, 0.0866, 0.66], ["Zn", 0.1114, 0.826, 0.0463], ["Zn", 0.5309, 0.5936, 0.907], ["O", 0.4785, 0.861, 0.1946], ["O", 0.5999, 0.1592, 0.789], ["Zr", 0.0668, 0.0078, 0.2178], ["O", 0.6258, 0.0145, 0.3629], ["O", 0.9748, 0.369, 0.006], ["O", 0.9847, 0.9871, 0.3723], ["O", 0.6284, 0.6747, 0.1628], ["O", 0.886, 0.8139, 0.5387], ["O", 0.3128, 0.6364, 0.44], ["O", 0.6816, 0.9848, 0.6478], ["O", 0.6673, 0.6662, 0.8596], ["O", 0.5649, 0.7769, 0.652], ["O", 0.3347, 0.3718, 0.8738], ["Zr", 0.4287, 0.7302, 0.5402], ["Zn", 0.6073, 0.3365, 0.5285], ["O", 0.2743, 0.444, 0.6208], ["Zr", 0.2195, 0.686, 0.7969], ["Zn", 0.7418, 0.0283, 0.2285], ["Zr", 0.2838, 0.4888, 0.2331], ["O", 0.106, 0.1912, 0.2234], ["O", 0.1901, 0.9714, 0.0865], ["Zr", 0.7774, 0.1327, 0.719], ["Zr", 0.406, 0.4538, 0.7306], ["O", 0.8306, 0.0181, 0.8463], ["O", 0.4621, 0.5335, 0.0411], ["O", 0.1771, 0.9693, 0.5626], ["O", 0.8377, 0.8016, 0.7602], ["O", 0.366, 0.3371, 0.1622], ["O", 0.0944, 0.7443, 0.4215], ["O", 0.4131, 0.0247, 0.7599], ["O", 0.8703, 0.6051, 0.0693], ["Zr", 0.5331, 0.083, 0.9394], ["Zn", 0.6754, 0.245, 0.1105], ["Zn", 0.6317, 0.6035, 0.6977], ["O", 0.2993, 0.667, 0.2006], ["O", 0.3401, 0.373, 0.3902], ["Zr", 0.1624, 0.392, 0.9335], ["O", 0.9499, 0.0671, 0.0977], ["Zn", 0.4781, 0.3447, 0.2863], ["O", 0.0332, 0.8248, 0.202], ["Zn", 0.2184, 0.0702, 0.9507], ["Zn", 0.4324, 0.3681, 0.0101], ["Zn", 0.6412, 0.3179, 0.8411], ["Zn", 0.5498, 0.8725, 0.3546], ["O", 0.715, 0.2056, 0.5659], ["O", 0.2267, 0.745, 0.9543], ["O", 0.8915, 0.5454, 0.7946], ["O", 0.563, 0.7117, 0.4035], ["O", 0.0652, 0.3302, 0.7869], ["Zn", 0.8848, 0.4498, 0.1251], ["Zr", 0.7918, 0.7229, 0.1701], ["O", 0.4909, 0.5602, 0.5937], ["Zn", 0.5955, 0.8814, 0.0781], ["Zn", 0.9119, 0.387, 0.8439], ["Zr", 0.0636, 0.3063, 0.3606]]}, "run_times": ["r²SCAN and HSE06 on the channel's crystal in our DFT code (8 atoms): 26 s on 16 vCPUs (Intel Xeon).", "melt, quench and vibrations of the glass with PET-MAD, 6 runs (122 atoms): 2,888 to 3,012 s each on 4 vCPUs (AMD EPYC).", "r²SCAN relaxation of the glass in our DFT code, 6 runs (122 atoms): 126 to 508 s each on 16 vCPUs (AMD EPYC).", "levels of the glass in our DFT code, once with HSE06 and twice with dielectric-dependent PBE0, 6 runs (122 atoms): 383 to 909 s each on 16 vCPUs (AMD EPYC, Intel Xeon).", "melt and quench of the insulator on the channel with PET-MAD, 10 runs (242 atoms): 646 to 1,428 s each on 16 vCPUs (AMD EPYC, Intel Xeon).", "r²SCAN relaxation of the stack in our DFT code, 10 runs (242 atoms): 159 to 606 s each on 16 vCPUs (AMD EPYC, Intel Xeon)."]}